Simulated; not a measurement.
{"formula": "Nb4AlSb2", "space_group": "I4/mcm", "property": "plasma frequency and Fermi velocity", "method": {"name": "r²SCAN", "program": "The DFT code and BoltzTraP2 26.3.1", "known_error": "In our tests on 28 metals, its plasma frequencies missed the measured ones by 13% in the median and were mostly too high, most of all in the magnets Fe and FeSn, at 1.7 and 2.6 times the measured."}, "notes": ["BoltzTraP2 interpolated the bands from 513 irreducible k-points. The sums over the Fermi surface are at 300 K, without spin–orbit coupling. The plasma frequency is Drude's, unscreened. All electrons are taken to have one mean free path λ, which isn't calculated. Correlations that make electrons heavier are left out."], "structure": {"cell": {"a": 10.49, "c": 4.999}, "sites": [["Nb", "16k", 0.0862, 0.2096, 0], ["Al", "4a", 0, 0, 0.25], ["Sb", "8h", 0.1434, 0.6434, 0]], "relaxed_in": "r²SCAN", "starting_structure": "a calculated one, made by putting other elements into a structure from the Materials Project or the Crystallography Open Database and relaxing it with the learned potential PET-OMat"}, "values": {"plasma_frequency_eV": 2.24, "rms_fermi_velocity_1e5_m_per_s": 3.56, "resistivity_times_mean_free_path_1e-16_ohm_m2": 39.1, "lowest_plasma_frequency_eV": 1.32, "highest_plasma_frequency_eV": 3.4, "resistivity_times_mean_free_path_along_best_axis_1e-16_ohm_m2": 19.3, "resistivity_times_mean_free_path_along_worst_axis_1e-16_ohm_m2": 79.8}, "ground_state": {"method": "r²SCAN", "program": "dft", "energy_above_hull_meV_per_atom": 0, "magnetic_order": "none"}, "notes_on_the_results": {"notes": ["The plasma frequency is 1.32 eV in the ab plane and 3.40 along c, with a root mean square of 2.24. On their own k-mesh, these sums have 0.30 states per eV and atom at the Fermi level.", "The resistivity times λ is 79.8 × 10⁻¹⁶ Ω m² in the ab plane and 19.3 along c, with a harmonic mean of 39.1."]}, "run_times": {"this_property": ["r²SCAN single point with band energies, 7 runs (14 atoms, 160 k-points): from 9 s (bands at 42 k-points) to 34 s (bands at 320 k-points) on 16 vCPUs (AMD EPYC), summing to 2.7 min.", "BoltzTraP2, band interpolation and Boltzmann transport, 4 runs (14 atoms, 7 bands): from 3 s (42 irreducible k-points) to 4 s (513 irreducible k-points) on 4 vCPUs (Intel Xeon), summing to 13 s.", "Together these used 44 vCPU-minutes."]}}